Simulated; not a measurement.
{"formula": "Y3InS6", "space_group": "Pnnm", "property": "elastic stiffness", "method": {"name": "r²SCAN, from the stresses under strains of about 1% with the atoms relaxed, at 0 K", "program": "dft", "known_error": "In our tests of r²SCAN on semiconductors and insulators without moments, the bulk modulus was typically 6% from the measured one (167 crystals), and the shear modulus 4%, mostly too high (57)."}, "notes": ["The constants are the independent ones, in Voigt's notation, with x along a and y in the plane of a and b.", "The first three moduli are a polycrystal's, as Hill's means of Reuss's and Voigt's bounds, and they give the sound speeds and the Debye temperature. The hydrostatic bulk modulus is a single crystal's, in the limit of zero pressure. The minimum conductivity is Cahill's estimate of what vibrations alone would carry in the same solid fully disordered, at high temperature, and isn't the crystal's.", "An elastically stable crystal can still have unstable vibrations.", "The remaining notes are on the crystal's structure and ground state.", "The gap in r²SCAN is typically 20 to 30% too narrow, by our tests."], "structure": {"cell": {"a": 13.511, "b": 16.473, "c": 3.847}, "sites": [["Y", "4g", 0.2486, 0.1073, 0], ["Y", "4g", 0.3105, 0.8543, 0], ["Y", "4g", 0.4611, 0.2757, 0], ["In", "2a", 0, 0, 0], ["In", "2c", 0, 0.5, 0], ["S", "4g", 0.1116, 0.8824, 0], ["S", "4g", 0.1126, 0.2539, 0], ["S", "4g", 0.1821, 0.7129, 0], ["S", "4g", 0.1919, 0.4796, 0], ["S", "4g", 0.404, 0.5862, 0], ["S", "4g", 0.4805, 0.1047, 0]], "relaxed_in": "r²SCAN", "starting_structure": "a calculated one from the Materials Project"}, "values": {"bulk_modulus_GPa": 85.1, "shear_modulus_GPa": 41.0, "young_modulus_GPa": 106, "poisson_ratio": 0.29, "elastically_stable": true, "elastic_constants_GPa": {"C11": 125, "C12": 69.2, "C13": 48.7, "C22": 148, "C23": 51.1, "C33": 157, "C44": 41.3, "C55": 40.0, "C66": 39.0}, "density_g_per_cm3": 4.45, "hydrostatic_bulk_modulus_GPa": 84.8, "bulk_modulus_bounds_GPa": [84.8, 85.4], "shear_modulus_bounds_GPa": [40.5, 41.5], "universal_anisotropy_index": 0.13, "bulk_over_shear_modulus": 2.08, "young_moduli_along_x_y_z_GPa": [88.6, 106, 133], "linear_compressibilities_along_x_y_z_per_TPa": [4.69, 3.23, 3.86], "longitudinal_sound_speed_km_per_s": 5.6, "transverse_sound_speed_km_per_s": 3.03, "mean_sound_speed_km_per_s": 3.39, "debye_temperature_K": 363, "minimum_lattice_thermal_conductivity_W_per_m_K": 0.84}, "ground_state": {"method": "r²SCAN", "program": "dft", "energy_above_hull_meV_per_atom": 12, "magnetic_order": "none"}, "notes_on_the_results": {"notes": ["The remaining notes are on the crystal's structure and ground state.", "The crystal's relaxation began in space group P2_12_12 with 40 atoms in the primitive cell, and ended within 0.03 Å of the higher symmetry of space group Pnnm."]}, "run_times": {"this_property": ["r²SCAN relaxation in a fixed cell for the elastic constants, 7 runs (40 atoms, 24 k-points): from 20 s (1 step) to 63 s (5 steps) on 16 vCPUs, summing to 5.7 min."]}}